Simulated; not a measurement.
{"formula": "Mg3Ir", "space_group": "P6_3cm", "property": "phonon-limited electrical resistivity", "method": {"name": "Harmonic phonons and their coupling to the electrons by linear response in PBEsol, with spin–orbit coupling, and then the Boltzmann equation, whose result our own script scales to the converged plasma energy", "program": "dft", "known_error": "In our tests on 16 heavy metals it gave 0.6 to 1.3 times the measured resistivities, and typically 0.85 times."}, "notes": ["The mesh of phonons stands for a supercell 16 Å wide. The electrons' smearing of 0.4 eV, with which the phonons were calculated, can hide a weak charge-density wave. For the sums over the Fermi surface, the phonons and their coupling were interpolated onto a much denser mesh.", "The resistivity that is given without an axis is the inverse of the conductivity's mean over directions, the mean free path is a mean too, and the plasma energy a root mean square.", "In our tests on 19 superconductors, which were without spin–orbit coupling, λ in PBEsol missed the value inferred from experiment by a factor of 1.4 on average.", "It's in PBEsol since we don't run r²SCAN's linear response with spin–orbit coupling."], "caution": "Some of these results are doubtful; see the notes after them.", "structure": {"cell": {"a": 7.856, "c": 8.204}, "sites": [["Mg", "2a", 0, 0, 0], ["Mg", "4b", "1/3", "2/3", 0.1095], ["Mg", "6c", 0.2872, 0, 0.2368], ["Mg", "6c", 0.3714, 0, 0.8961], ["Ir", "6c", 0.3282, 0, 0.567]], "relaxed_in": "r²SCAN", "starting_structure": "a calculated one from the Materials Project"}, "values": {"resistivity_300K_microohm_cm": 15, "resistivity_by_axis_300K_microohm_cm": {"a": 14, "c": 16}, "resistivity_rise_300K_percent_per_K": 0.36, "resistivity_77K_microohm_cm": 2.5, "resistivity_of_8nm_wire_along_best_of_three_axes_300K_microohm_cm": 25, "current_weighted_mean_free_path_300K_nm": 14, "drude_lifetime_300K_fs": 20, "electronic_thermal_conductivity_by_wiedemann_franz_300K_W_per_m_K": 50, "plasma_energy_eV": 4.1, "plasma_energy_by_axis_eV": {"a": 4.2, "c": 3.9}, "root_mean_square_fermi_speed_1e6_m_per_s": 0.56, "states_of_both_spins_at_fermi_level_per_eV_per_atom": 0.37, "electron_phonon_coupling_lambda": 0.22, "transport_electron_phonon_coupling": 0.22, "phonon_energy_below_which_half_of_the_transport_coupling_lies_meV": 12, "phonon_energy_below_which_half_of_the_resistivity_at_77K_lies_meV": 9.5}, "ground_state": {"method": "r²SCAN", "program": "dft", "energy_above_hull_meV_per_atom": 0, "magnetic_order": "none"}, "notes_on_the_results": {"notes": ["The values aren't for the structure given, but for the one to which it relaxes again in PBEsol without spin–orbit coupling, where its volume is 0.5% smaller.", "In μΩ cm, the resistivity is 1207 times the transport coupling, λ_tr, over the square of the plasma energy in eV, times 0.95 for how fully 300 K excites the phonons, and times 0.99 for the rest: the current favours the states that scatter least, and the bands change within kT of the Fermi level. The rise with temperature and the value at 77 K are by Ziman's formula, which at 77 K lay 10 to 80% above the full Boltzmann equation in our tests.", "The wire is a square one along c, the best of three directions at right angles, whose walls scatter every electron diffusely. Wires in other directions may differ: in our two tests on cubic metals, they gave up to 7% more in NiAl, and about twice as much in ReO₃.", "The mean free path isn't scaled to the converged plasma energy, and its convergence with the mesh for the Fermi surface wasn't checked. With an eighth of the points on the mesh for the Fermi surface, the resistivity comes out within 1%, and the wire's differs by 1%. The full mesh's density of states is within 3% of the converged one. The phonons' own mesh wasn't refined."]}, "run_times": {"this_property": ["PBEsol single point, 2 runs (24 atoms): 15 s (3×3×3 k-mesh) and 57 s (294 k-points) on 4 vCPUs (Intel Xeon).", "PBEsol relaxation (24 atoms, 5×5×5 k-mesh, 4 steps): 10 s on 16 vCPUs (Intel Xeon).", "PBEsol+SOC DFPT electron–phonon coupling with its ground state, Boltzmann resistivity and Eliashberg equations (24 atoms, 4×4×4 k-mesh, 2×2×2 q-mesh, 12×12×12 fine k- and q-mesh): 1.8 h on 60 vCPUs (Intel Xeon).", "Together these used 108 vCPU-hours."]}}